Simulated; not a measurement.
{"formula": "C15H9F5N2O", "space_group": "P-1", "property": "band gap", "method": {"name": "HSE06, without phonons or spin–orbit coupling, but for the values that name the coupling", "program": "dft", "known_error": ""}, "notes": ["HSE06's band edges were sought on its k-mesh, at points where the ground state's bands lie at or near their edges, and where its own levels pointed to a narrower gap. So a place that symmetry doesn't fix is usually taken from those bands, and is only rough.", "Coordinates of k are in the reciprocal axes of the conventional cell."], "values": {"band_gap_eV": 2.86, "gap_type": "indirect", "valence_top_at": "zone-boundary point k = (0, 0, 0.5)", "conduction_bottom_at": "near k = (0.44, 0.33, −0.56)", "least_direct_gap_eV": 2.94, "least_direct_gap_at": "near k = (0.37, −0.45, 0.47)", "band_gap_with_spin_orbit_eV": 2.86}, "structure": {"cell": {"a": 6.752, "b": 8.872, "c": 10.58, "alpha": 99.31, "beta": 90.76, "gamma": 97.96}, "sites": [["C", "2i", 0.0104, 0.302, 0.4675], ["C", "2i", 0.0373, 0.5651, 0.1978], ["C", "2i", 0.0649, 0.7334, 0.9292], ["C", "2i", 0.0815, 0.9776, 0.6989], ["C", "2i", 0.1008, 0.0577, 0.369], ["C", "2i", 0.1191, 0.3127, 0.1345], ["C", "2i", 0.1478, 0.479, 0.865], ["C", "2i", 0.1504, 0.1976, 0.4525], ["C", "2i", 0.1704, 0.7306, 0.5993], ["C", "2i", 0.1761, 0.4621, 0.2023], ["C", "2i", 0.2008, 0.6294, 0.9278], ["C", "2i", 0.2174, 0.8712, 0.6834], ["C", "2i", 0.3387, 0.2313, 0.5239], ["C", "2i", 0.3667, 0.4981, 0.2727], ["C", "2i", 0.4614, 0.0393, 0.8236], ["H", "2i", 0.0477, 0.4084, 0.5345], ["H", "2i", 0.1173, 0.0868, 0.7622], ["H", "2i", 0.2056, 0.9746, 0.3582], ["H", "2i", 0.2779, 0.6496, 0.5881], ["H", "2i", 0.3602, 0.0617, 0.902], ["H", "2i", 0.3912, 0.9681, 0.1379], ["H", "2i", 0.4398, 0.1441, 0.5125], ["H", "2i", 0.4582, 0.4052, 0.2686], ["H", "2i", 0.4717, 0.1322, 0.7664], ["O", "2i", 0.3977, 0.8928, 0.7455], ["N", "2i", 0.3907, 0.3613, 0.5996], ["N", "2i", 0.4255, 0.6318, 0.3401], ["F", "2i", 0.0814, 0.7128, 0.2504], ["F", "2i", 0.111, 0.8766, 0.9931], ["F", "2i", 0.2455, 0.2092, 0.1288], ["F", "2i", 0.2709, 0.3752, 0.8716], ["F", "2i", 0.3767, 0.6715, 0.9902]], "relaxed_in": "r²SCAN+rVV10", "starting_structure": "a measured one from the Crystallography Open Database"}, "ground_state": {"method": "r²SCAN+rVV10", "program": "dft", "energy_above_hull_meV_per_atom": 407, "band_gap_eV": 2.21, "magnetic_order": "none"}, "notes_on_the_results": {"notes": ["Spin–orbit coupling doesn't change the gap in r²SCAN on this structure, and so is taken not to change HSE06's.", "The remaining notes are on the crystal's structure and ground state.", "Its volume ends 7% smaller than in the measured structure from which it began. The calculation leaves out thermal and zero-point expansion."]}, "run_times": {"this_property": ["HSE06 single point with band energies (64 atoms, 18 k-points, bands at 10 k-points): 69 s on 32 vCPUs (Intel Xeon).", "r²SCAN single point, 2 runs (64 atoms): 9 s (18 k-points) and 24 s (72 k-points) on 16 vCPUs (AMD EPYC).", "r²SCAN single point with band energies, 3 runs (64 atoms, 18 k-points): from 19 s (bands at 45 k-points) to 33 s (bands at 107 k-points) on 16 vCPUs (AMD EPYC), summing to 85 s.", "r²SCAN+SOC single point with band energies (64 atoms, 18 k-points, with a search for the band edges over many further k-points): 40 s on 16 vCPUs (Intel Xeon).", "Together these used 79 vCPU-minutes.", "Of these, the runs added for a study of the band edges with spin–orbit coupling (methods run: r²SCAN, r²SCAN+SOC) used 42 vCPU-minutes.", "A calculation may also rest on runs that weren't added for it."]}}